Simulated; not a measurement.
{"formula": "HgO", "space_group": "I4/mmm", "property": "band gap", "method": {"name": "HSE06, without phonons or spin–orbit coupling, but for the values that name the coupling", "program": "dft", "known_error": "In our tests HSE06 closed several narrow gaps, of up to 0.3 eV, and an optical one of 0.75 eV. A zero can also be false where the real crystal has a lower symmetry."}, "notes": ["The calculation keeps the crystal's symmetry, so it could miss a gap that needs orbitals or charges to order, or atoms to pair."], "values": {"band_gap_eV": 0.0, "band_gap_with_spin_orbit_eV": 0.0}, "measured": ["Measured on HgO (montroydite, Pnma): band gap 1.9 eV.", "Measured on HgO (Pnma): band gap 2.2 eV (at an unstated temperature)."], "structure": {"cell": {"a": 3.392, "c": 4.985}, "sites": [["Hg", "2a", 0, 0, 0], ["O", "2b", 0, 0, 0.5]], "relaxed_in": "r²SCAN", "starting_structure": "a calculated one from the Open Quantum Materials Database"}, "ground_state": {"method": "r²SCAN", "program": "dft", "energy_above_hull_meV_per_atom": 163, "band_gap_eV": 0.0, "band_gap_with_spin_orbit_eV": 0.0, "magnetic_order": "none"}, "notes_on_the_results": {"notes": ["When HSE06 is made self-consistent with spin–orbit coupling, there is still no gap.", "The remaining notes are on the crystal's structure and ground state.", "The crystal lies 163 meV per atom above another structure of this formula, a measured one (COD 9012530) in space group Pnma."]}, "run_times": {"this_property": ["HSE06 single point (2 atoms, 8×8×8 k-mesh): 5 s on 16 vCPUs (AMD EPYC).", "r²SCAN+SOC single point with band energies (2 atoms, 10×10×10 k-mesh, with a search for the band edges): 7 s on 4 vCPUs (AMD EPYC).", "HSE06+SOC single point (2 atoms, 8×8×8 k-mesh): 26 s on 16 vCPUs (AMD EPYC).", "Together these used 8.7 vCPU-minutes."]}}